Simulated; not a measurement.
{"formula": "BaSr2Ni", "space_group": "Cmcm", "property": "orbital make-up of the electronic states", "method": {"name": "r²SCAN+rVV10, with Löwdin's projections of the states", "program": "our DFT code", "known_error": "In our tests on 61 crystals, our DFT code and VASP agreed within 0.05 eV on a centre and 1 point on a share nine times in ten, but another choice of orbitals often changes a share by 10 to 60% of itself, and typically moves a centre by 0.1 eV, or by 0.3 for an early metal's d and 0.7 for a metal's p."}, "notes": ["Our DFT code projects the states on free atoms' orbitals, made orthogonal by Löwdin's method, and our own script averages over energy, so counts and shares are approximate.", "A shell's centre is the mean energy of the middle 80% of its filled states, over all its element's atoms, and its marks are the means around their 10% and 90% points. Its count includes its share of the bonds, so a formally empty shell has one too.", "Energies are from the Fermi level, and states are counted down to −12 eV, or −17 for Ba 5p. A shell may have gaps between its marks, so its centre is a mean and needn't be a level. Weight in a distant band can pull a mark far out, and the centre too.", "Densities of states are of both spins, and are converged to about 5%, except beside narrow peaks and in dips. Those at the Fermi level are averaged over about 0.1 eV, so beside a steep edge they take in its tail.", "The rest of the states lies in shells that aren't named, such as most elements' outer s, or in no orbital, as between the atoms. Most metals' empty p shells aren't projected on, so their neighbours' counts and shares take in part of that weight.", "The empty d shells of Ba and Sr are projected on for the shares, and not for the counts.", "The d shells of Ba and Sr are wide enough to take in part of the neighbours' states, so their weight at the Fermi level can be too high.", "These states are calculated without spin–orbit coupling, which would split Ba 5p."], "structure": {"cell": {"a": 4.179, "b": 14.273, "c": 10.612}, "sites": [["Ba", "4c", 0, 0.0958, 0.25], ["Sr", "8f", 0, 0.3509, 0.076], ["Ni", "4c", 0, 0.7435, 0.25]], "relaxed_in": "r²SCAN+rVV10", "starting_structure": "a calculated one from the Alexandria database"}, "values": {"filled_shells": {"Ba 5p": {"electrons_per_atom": 6.0, "centre_eV": -14.07, "lower_mark_eV": -14.2, "upper_mark_eV": -13.9}, "Ni 3d": {"electrons_per_atom": 9.2, "centre_eV": -1.28, "lower_mark_eV": -1.5, "upper_mark_eV": -1.0}}, "states_at_the_fermi_level_per_eV_per_atom": 0.53, "mean_states_per_eV_per_atom_in_ranges_from_the_fermi_level": {"−1.5 to 0 eV": 1.94, "−0.3 to 0 eV": 0.71, "0 to 0.3 eV": 0.65, "0 to 1.5 eV": 1.3}, "shares_at_the_fermi_level_percent": {"Sr 4d": 42, "Ba 5d": 30, "Ni 3d": 8, "the rest": 20}, "states_at_the_fermi_level_per_eV_per_atom_of_its_element": {"Ba 5d": 0.64, "Sr 4d": 0.44, "Ni 3d": 0.18}}, "ground_state": {"method": "r²SCAN+rVV10", "program": "our DFT code", "energy_above_hull_meV_per_atom": 115, "magnetic_order": "none"}, "notes_on_the_results": {"notes": ["Within 1.5 eV of the Fermi level the density of states, per eV and atom and averaged over about 0.1 eV, is highest (6.44) at −1.25 eV. It stays above half of that from −1.48 to −1.12 eV. Within 1.5 eV of the Fermi level it is lowest (0.51) at +0.05 eV."]}, "run_times": {"this_property": ["Our DFT code, r²SCAN+rVV10 single point with density of states, 2 runs (8 atoms, 324 k-points, 1,792-point k-mesh for the density of states): 29 to 45 s each on 16 vCPUs.", "Of these, the runs added for the analysis of the shells (methods run: r²SCAN+rVV10) used 7.7 vCPU-minutes.", "Of these, the runs added for the analysis of the Fermi level (methods run: r²SCAN+rVV10) used 12 vCPU-minutes.", "A calculation may also rest on runs that weren't added for it."]}}